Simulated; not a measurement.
{"formula": "BaAg5Ga7", "space_group": "Imm2", "property": "orbital make-up of the electronic states", "method": {"name": "r²SCAN, with Löwdin's projections of the states", "program": "our DFT code", "known_error": "In our tests on 61 crystals, our DFT code and VASP agreed within 0.05 eV on a centre and 1 point on a share nine times in ten, but another choice of orbitals often changes a share by 10 to 60% of itself, and typically moves a centre by 0.1 eV, or by 0.3 for an early metal's d and 0.7 for a metal's p."}, "notes": ["Our DFT code projects the states on free atoms' orbitals, made orthogonal by Löwdin's method, and our own script averages over energy, so counts and shares are approximate.", "A shell's centre is the mean energy of the middle 80% of its filled states, over all its element's atoms, and its marks are the means around their 10% and 90% points. Its count includes its share of the bonds, so a formally empty shell has one too.", "Energies are from the Fermi level, and states are counted down to −12 eV, or −17 for Ba 5p, Ga 4s and Ga 4p. A shell may have gaps between its marks, so its centre is a mean and needn't be a level. Weight in a distant band can pull a mark far out, and the centre too.", "Densities of states are of both spins, and are converged to about 5%, except beside narrow peaks and in dips. Those at the Fermi level are averaged over about 0.1 eV, so beside a steep edge they take in its tail.", "The rest of the states lies in shells that aren't named, such as most elements' outer s, or in no orbital, as between the atoms. Most metals' empty p shells aren't projected on, so their neighbours' counts and shares take in part of that weight.", "The empty d shell of Ba is projected on for the shares, and not for the counts.", "The d shell of Ba is wide enough to take in part of the neighbours' states, so its weight at the Fermi level can be too high.", "These states are calculated without spin–orbit coupling, which would split Ba 5p."], "structure": {"cell": {"a": 5.605, "b": 9.456, "c": 9.435}, "sites": [["Ba", "2a", 0, 0, 0], ["Ag", "2b", 0, 0.5, 0.2871], ["Ag", "8e", 0.2472, 0.2553, 0.7409], ["Ga", "2a", 0, 0, 0.359], ["Ga", "2a", 0, 0, 0.6405], ["Ga", "2b", 0, 0.5, 0.7592], ["Ga", "4d", 0, 0.2662, 0.4878], ["Ga", "4d", 0, 0.3573, 0.0106]], "relaxed_in": "r²SCAN", "starting_structure": "a calculated one from the Alexandria database"}, "values": {"filled_shells": {"Ba 5p": {"electrons_per_atom": 5.9, "centre_eV": -13.62, "lower_mark_eV": -13.7, "upper_mark_eV": -12.5}, "Ag 4d": {"electrons_per_atom": 9.8, "centre_eV": -5.38, "lower_mark_eV": -6.6, "upper_mark_eV": -4.2}, "Ga 4s": {"electrons_per_atom": 1.3, "centre_eV": -6.01, "lower_mark_eV": -9.6, "upper_mark_eV": -1.5}, "Ga 4p": {"electrons_per_atom": 2.2, "centre_eV": -3.54, "lower_mark_eV": -8.2, "upper_mark_eV": -0.7}}, "states_at_the_fermi_level_per_eV_per_atom": 0.25, "mean_states_per_eV_per_atom_in_ranges_from_the_fermi_level": {"−1.5 to 0 eV": 0.35, "−0.3 to 0 eV": 0.25, "0 to 0.3 eV": 0.3, "0 to 1.5 eV": 0.32}, "shares_at_the_fermi_level_percent": {"Ga 4p": 54, "Ga 4s": 16, "Ba 5d": 12, "Ag 4d": 8, "the rest": 11}, "states_at_the_fermi_level_per_eV_per_atom_of_its_element": {"Ba 5d": 0.38, "Ag 4d": 0.049, "Ga 4s": 0.074, "Ga 4p": 0.25}}, "ground_state": {"method": "r²SCAN", "program": "our DFT code", "energy_above_hull_meV_per_atom": 90, "magnetic_order": "none"}, "notes_on_the_results": {"notes": ["Within 1.5 eV of the Fermi level the density of states, per eV and atom and averaged over about 0.1 eV, is highest (0.46) at −1.20 eV. Within 1.5 eV of the Fermi level it is lowest (0.24) at −0.10 eV."]}, "run_times": {"this_property": ["Our DFT code, r²SCAN single point with density of states, 2 runs (13 atoms, 8×8×8 k-mesh, 14×14×14 k-mesh for the density of states): 1.8 to 2.8 min each on 16 vCPUs (AMD EPYC).", "Of these, the runs added for the analysis of the shells (methods run: r²SCAN) used 29 vCPU-minutes.", "Of these, the runs added for the analysis of the Fermi level (methods run: r²SCAN) used 44 vCPU-minutes.", "A calculation may also rest on runs that weren't added for it."]}}